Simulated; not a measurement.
{"formula": "NbPd9In2", "space_group": "P4/mmm", "property": "optical response and colour of a metal", "method": {"name": "r²SCAN", "program": "dft", "known_error": "In our tests on 21 metals, its reflectance near 633 nm missed the measured one by 4 percentage points in the median, but by 19 to 28 in copper, TiN and AuAl₂, and in an earlier test by 38 in VN."}, "notes": ["The spectrum is that of independent particles, without local fields or spin–orbit coupling. The free electrons' damping isn't calculated, but taken as 0.1 eV. The transitions between bands are smeared by 0.1 eV, and their lifetimes, which would smooth peaks and dips, are left out.", "A reflectance is a flat surface's at normal incidence, and the colour is that of its mirror reflection in daylight. They and ε are means over polarisations. The film is free-standing and has that mean ε, and the sunlight is AM1.5G. The sphere is far smaller than the wavelength, and a value for a range is a mean over photon energy.", "The lowest plasmon is taken as the first energy at which ε₁ rises through zero with an ε₂ under 2, or under 5 if that zero is sharp."], "values": {"unscreened_plasma_energy_of_free_electrons_eV": 3.03, "least_unscreened_plasma_energy_over_polarisations_eV": 2.23, "polarisation_of_plasmon_and_onset": "across c", "lowest_plasmon_eV": null, "interband_onset_eV": null, "reflectance_percent": {"450 nm": 59, "550 nm": 67, "633 nm": 68, "650 nm": 67}, "permittivity_at_633_nm": {"ε1": -8.4, "ε2": 41}, "interband_ε2": {"0.5 eV": 32, "0.75 eV": 38, "1 eV": 40, "1.25 eV": 49, "1.5 eV": 46, "2 eV": 38, "3 eV": 16, "5 eV": 6.0}, "plasmonic_quality_−ε1/ε2_at_633_nm": 0.21, "colour_CIELAB": {"L*": 85, "a*": -1, "b*": 6, "C*": 6}, "sunlight_absorbed_by_an_opaque_piece_percent": 37, "daylight_through_a_10_nm_film_percent": 14, "width_of_hyperbolic_range_eV": 0.0, "absorption_of_a_small_sphere_in_water_um2_per_um3": {"400 to 700 nm": 12, "700 to 1350 nm": 2.7}, "mean_interband_ε2_from_800_to_2500_nm": 42}, "structure": {"cell": {"a": 3.968, "c": 11.992}, "sites": [["Nb", "1a", 0, 0, 0], ["Pd", "1c", 0.5, 0.5, 0], ["Pd", "2e", 0, 0.5, 0.5], ["Pd", "2h", 0.5, 0.5, 0.3292], ["Pd", "4i", 0, 0.5, 0.1582], ["In", "2g", 0, 0, 0.335]], "relaxed_in": "r²SCAN", "starting_structure": "a calculated one from the Alexandria database"}, "ground_state": {"method": "r²SCAN", "program": "dft", "energy_above_hull_meV_per_atom": 0, "magnetic_order": "none"}, "notes_on_the_results": {"notes": ["The free electrons' plasma energy is 3.03 eV (3.4 across c and 2.2 along c). The plasmon is given for light polarised across c, where the crystal conducts best. That polarisation's ε₁ first rises through zero at 0.47 eV, but with an ε₂ of 43 that is too damped to count as a plasmon. That polarisation has no plasmon up to 24 eV.", "Up to 8 eV, the mean ε₂ of the transitions between bands has a local peak of 50 at 1.4 eV. For light polarised across c, the ε₂ of the transitions between bands is already over 1 at 0.3 eV, the lowest energy that is looked at, so no onset is given.", "The absorption of a small sphere of it in water has no strong, clear peak between 0.5 and 5 eV, but rises to 88 μm² per μm³ by 5 eV. The sphere's plasmon needs ε₁ near −3.5 and a small ε₂.", "From 0.3 eV, the lowest energy that is looked at, to 0.47 eV, ε₁ is negative for one polarisation and positive for another, and that is the widest of several such stretches. But to count as hyperbolic it has to be larger in size than ε₂ in both, and no such range is 0.05 eV wide. Within that stretch it comes nearest at 0.36 eV, where ε is −35 + 58i across c and 20 + 32i along c."]}, "run_times": {"this_property": ["r²SCAN single point with independent-particle optics (12 atoms, 324 k-points, 162-point k-mesh for the optics, 209 bands, k·p interpolation between the k-points): 2.5 min on 4 vCPUs (AMD EPYC)."]}}